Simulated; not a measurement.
{"property": "formation energy and charge levels of a defect in a 2D semiconductor or insulator", "host": "monolayer WSe₂ (2H)", "formula": "WSe2", "defect": "Ta on a site of W", "symbol": "Ta_W", "series": ["Atoms on a site of W, in monolayer WSe₂, with what is put in changing", "Monolayers with Ta on the site of a cation, with the host changing", "Ta_W in monolayer WSe₂, with the biaxial strain changing"], "method": "Plane-wave PAW DFT in our DFT code, on a free-standing monolayer that repeats only in its plane, with no symmetry and no vibrations. r²SCAN+rVV10 made 58 rough relaxations in a cell of 48 sites at one k-point, from different sites, remade bonds, random moves and net spins, and from the lowest neutral shapes among 120 relaxations in the learned potential PET-MAD and in another. r²SCAN+rVV10 relaxed the lowest few at each charge in the main cell of 108 sites at Γ, and HSE06, which has no dispersion here, relaxed the lowest few of those, and each charge's shape at the next. r²SCAN+rVV10 also tried HSE06's lowest. rev-vdW-DF2 relaxed only r²SCAN+rVV10's lowest, or failing that HSE06's. Each of these three functionals has its own lattice, which is held. Forces were brought under 0.025 eV/Å. The charges from −2 to +2 were tried. The screened hybrid is a single point on HSE06's structure. It is r²SCAN with a share of exact exchange that follows the sheet's calculated screening, from 6% at short range to 100% at long range. Spin–orbit coupling is only in the values that name it, which are single points with any moment along the normal. Each listed charge's lowest state in the main cell was tested by our DFT code's search for lower electronic states. A charged cell is corrected to a lone defect by our own form of the dielectric-slab correction (after Komsa and others, Phys. Rev. X 4, 031044), with r²SCAN+rVV10's static polarisabilities and the far atoms' potentials. The large cell has 243 sites.", "lab_check_and_known_error": "This kind missed its lab check for levels, sites and ionisation energies, and passed it for the type of doping. The levels were measured by tunnelling in Mo and W dichalcogenides on substrates, while these sheets are free, and are themselves uncertain by 0.1 to 0.35 eV. With spin–orbit shifts added, HSE06's one-electron levels missed 21 measured depths by 0.30 eV on average (14% of the gap, against a mark of 10%), mostly by being shallower, and ordered 87% of clearly different pairs rightly. Its charge transition levels missed 12 by 0.29 eV (15%), the screened hybrid's by 0.27 (14%), and both ordered only 55% rightly. HSE06 had the measured type of doping in 24 of 26 cases, and the site, shape or spin in 10 of 14, some of them measured on thicker crystals, and two hosts' ionisation energies missed by 3% on average. Before doubtful measurements were set aside those were 25 of 29, 10 of 15 and, for three hosts, 6%. No formation energy was checked against a measurement. In r²SCAN+rVV10, and mostly in Mo and W dichalcogenides, a cell about twice as large moved formation energies and levels by 0.02 eV on average (under 1% of the mean energy or gap), though a shallow carrier's can move by 0.2. In that functional VASP repeated 49 formation energies to 0.02 eV on average (0.7% of their mean size), and 99 levels to under 0.01 eV (0.3% of the gap). In 59 cases from across this kind, a search with three times the starts found an HSE06 state that was over 0.1 eV lower (4% of a typical gap) at 10 of 195 charges, by up to 0.85 eV, though at none in a Mo or W dichalcogenide.", "definitions": "A defect counts as named while its guests stay near their sites and no other atom leaves its own by most of a bond. Other defects of the same atoms, such as swaps, weren't searched in full. Charge transition levels are thermodynamic, between the lowest shapes and spins found at each charge, and include the weakly screened energy of charging a sheet in vacuum. Of the band gaps, only the screened hybrid's and G₀W₀'s have that energy too, so a level just beyond another method's edge (a negative depth) can be inside a free sheet's gap. The screened hybrid's depths can be a few tenths of an eV too large, as its gap is mostly wider than G₀W₀'s and lacks spin–orbit coupling. A substrate or a dielectric would narrow the gap, and make donors and acceptors shallower. A carrier spreads over the cell if its mean weight on the outer half of the atoms is over 60% of that on all. A charge that is only such a carrier isn't counted, and a method that doesn't hold a charge has no value for its levels. A defect that is positive at mid-gap acts as a donor, and one that is negative as an acceptor, while a neutral one may still be a deep trap. There two charges are given where a level lies within 0.1 eV, and a neutral defect's spread carrier counts as given up. The screening length is 2π times the in-plane polarisability. One-electron levels are Kohn–Sham eigenvalues above that method's valence band, aligned by the far atoms with no charge correction. They're among the ten bands on either side of the last filled one, less those that spread over the cell. Without spin or spin–orbit coupling each holds two electrons. HSE06's solid reservoirs have r²SCAN+rVV10's cells, which are scaled to its own minimum unless they hold layers, chains or molecules. In a limit that is rich in one of the host's elements, the monolayer sets the other's, and no further compound is considered. A method in which the monolayer is unstable against its elements has no such limits. Heights count from the bent sheet, and nearest atoms are in Å from the defect's middle, with z along the normal. Moments are Hirshfeld's. A small v is a vacancy.", "notes": ["At the charge +2, HSE06 didn't hold a further hole at the defect.", "At the charge -2, r²SCAN+rVV10 didn't hold a further electron at the defect.", "In the screened hybrid the charge +1 is stable over less than 0.15 eV, which is within the method's error."], "host_values": {"lattice_constants_Å": {"HSE06": [3.287], "r²SCAN+rVV10": [3.299], "rev-vdW-DF2": [3.304]}, "bonds_in_HSE06_Å": {"W–Se": [2.52]}, "band_gap_eV": {"HSE06": 2.08, "screened hybrid": 2.58, "r²SCAN+rVV10": 1.7, "rev-vdW-DF2": 1.6, "r²SCAN+rVV10 with spin–orbit coupling": 1.41, "G₀W₀ from r²SCAN, on HSE06's structure": 2.35}, "valence_band_from_the_vacuum_eV": {"HSE06": -5.47, "screened hybrid": -5.77, "r²SCAN+rVV10": -5.34, "rev-vdW-DF2": -5.31, "r²SCAN+rVV10 with spin–orbit coupling": -5.09}, "static_screening_length_in_r²SCAN+rVV10_Å": 44.1, "formation_energy_eV_per_formula_unit": {"HSE06": -1.94, "r²SCAN+rVV10": -1.62, "rev-vdW-DF2": -1.48}}, "formation_energy_when_neutral_eV": {"caution": "Some of these results are doubtful; see the notes after them.", "from bcc Ta and bcc W": {"HSE06": -0.7, "r²SCAN+rVV10": -0.75, "rev-vdW-DF2": -0.61, "r²SCAN+rVV10 in the large cell": -0.7}, "on the two limits": "They are lower bounds, since a guest's own compounds with the host's elements may form first, which can raise them by several eV.", "W-rich, with Ta from bcc Ta": {"HSE06": -0.7, "r²SCAN+rVV10": -0.75, "rev-vdW-DF2": -0.61}, "Se-rich, with Ta from bcc Ta": {"HSE06": -2.64, "r²SCAN+rVV10": -2.37, "rev-vdW-DF2": -2.09}, "notes_on_the_results": {"caution": ["The defect overlaps its images, so this value depends on the cell's size. In r²SCAN+rVV10 it moves by +0.13 eV from Γ to the zone's boundary. In rev-vdW-DF2 a carrier spreads over the cell, unlike in HSE06."]}}, "charge_with_the_Fermi_level_at_mid_gap": {"HSE06": "-1", "screened hybrid": "-1", "r²SCAN+rVV10": "-1", "rev-vdW-DF2": "-1"}, "charges_stable_within_the_gap": {"HSE06": [0, -1], "screened hybrid": [1, 0, -1]}, "charge_transition_levels": [{"transition": "(+1/0)", "caution": "Some of these results are doubtful; see the notes after them.", "from_the_vacuum_eV": {"HSE06": -5.69, "screened hybrid": -5.69}, "above_the_valence_band_eV": {"HSE06": -0.22, "screened hybrid": 0.08}, "below_the_conduction_band_eV": {"HSE06": 2.29, "screened hybrid": 2.5}, "notes_on_the_results": {"caution": ["The defect overlaps its images, so this value depends on the cell's size."]}}, {"transition": "(0/-1)", "caution": "Some of these results are doubtful; see the notes after them.", "from_the_vacuum_eV": {"HSE06": -4.95, "screened hybrid": -4.95, "r²SCAN+rVV10": -4.89, "rev-vdW-DF2": -4.88, "r²SCAN+rVV10 with spin–orbit coupling": -4.68, "r²SCAN+rVV10 in the large cell": -4.95}, "above_the_valence_band_eV": {"HSE06": 0.52, "screened hybrid": 0.82, "r²SCAN+rVV10": 0.45, "rev-vdW-DF2": 0.44, "r²SCAN+rVV10 with spin–orbit coupling": 0.41, "r²SCAN+rVV10 in the large cell": 0.4}, "below_the_conduction_band_eV": {"HSE06": 1.55, "screened hybrid": 1.76, "r²SCAN+rVV10": 1.25, "rev-vdW-DF2": 1.16, "r²SCAN+rVV10 with spin–orbit coupling": 1.01, "r²SCAN+rVV10 in the large cell": 1.3}, "notes_on_the_results": {"caution": ["The defect overlaps its images, so this value depends on the cell's size. In r²SCAN+rVV10 it moves by -0.13 eV from Γ to the zone's boundary. In rev-vdW-DF2 and r²SCAN+rVV10 with spin–orbit coupling a carrier spreads over the cell, unlike in HSE06."]}}], "agreement_of_the_methods": "HSE06, r²SCAN+rVV10 and rev-vdW-DF2 agree on the sign of the formation energy from the elements, and span 0.14 eV, or 19% of the largest. HSE06, screened hybrid, r²SCAN+rVV10 and rev-vdW-DF2 agree on its charge at mid-gap. From the vacuum, the 2 functionals' (+1/0) levels span 0.00 eV, or 0% of HSE06's gap. From the vacuum, the 4 functionals' (0/-1) levels span 0.07 eV, or 3% of HSE06's gap.", "states": [{"charge": 1, "method": "HSE06", "net_spin_μB": 0, "structure": "One Ta lies 0.05 Å sideways from a site of W, with 6 Se at 2.54 (×2) and 2.57 (×4) Å and 6 W at 3.24 (×2), 3.31 (×2) and 3.39 (×2) Å.", "Bader_charges_e": ["Ta +1.66"], "one_electron_levels_in_the_gap_eV": {"HSE06": ["0.22: empty, 65% on W, 30% on Se, 5% on Ta"]}, "charge_correction_eV": 0.67, "nearest_atoms": ["Ta 0.00 0.00 0.00", "Se 1.64 -0.95 1.70", "Se 1.64 -0.95 -1.70", "Se -0.05 1.96 1.67", "Se -0.05 1.96 -1.67", "Se -1.72 -0.94 1.67", "Se -1.72 -0.94 -1.67", "W 3.24 0.04 0.00", "W 1.59 -2.83 0.00", "W 1.62 2.88 0.00", "W -1.69 -2.84 0.00", "W -1.69 2.94 0.00", "W -3.39 -0.01 0.00"]}, {"charge": 0, "method": "HSE06", "net_spin_μB": 1, "structure": "One Ta lies 0.05 Å sideways from a site of W, with 6 Se at 2.54 (×2) and 2.57 (×4) Å and 6 W at 3.25 (×2), 3.31 (×2) and 3.39 (×2) Å.", "largest_moments_μB": ["W 0.19", "W 0.19", "Ta 0.10"], "Bader_charges_e": ["Ta +1.66"], "one_electron_levels_in_the_gap_eV": {"HSE06": ["0.36: down, empty, 60% on W, 31% on Se, 9% on Ta"], "r²SCAN+rVV10 with spin–orbit coupling": []}, "nearest_atoms": ["Ta 0.00 0.00 0.00", "Se 1.64 -0.95 -1.70", "Se 1.64 -0.95 1.70", "Se -0.05 1.96 1.67", "Se -1.72 -0.94 1.67", "Se -0.05 1.96 -1.67", "Se -1.72 -0.94 -1.67", "W 1.60 -2.83 0.00", "W 3.25 0.03 0.00", "W 1.62 2.88 0.00", "W -1.69 -2.85 0.00", "W -1.69 2.94 0.00", "W -3.39 -0.01 0.00"]}, {"charge": -1, "method": "HSE06", "net_spin_μB": 0, "structure": "One Ta lies on a site of W, with 6 Se at 2.56 Å and 6 W at 3.31 Å.", "Bader_charges_e": ["Ta +1.64"], "one_electron_levels_in_the_gap_eV": {"HSE06": [], "r²SCAN+rVV10 with spin–orbit coupling": []}, "charge_correction_eV": 0.75, "nearest_atoms": ["Ta 0.00 0.00 0.00", "Se -1.67 -0.97 1.68", "Se -1.67 -0.97 -1.68", "Se 0.00 1.93 1.68", "Se 0.00 1.93 -1.68", "Se 1.67 -0.97 1.68", "Se 1.68 -0.97 -1.68", "W 1.65 2.86 0.00", "W -1.65 2.86 0.00", "W 1.65 -2.86 0.00", "W -3.31 0.00 0.00", "W -1.65 -2.86 0.00", "W 3.31 0.00 0.00"]}], "run_times": ["r²SCAN+rVV10 single point in our DFT code (48 atoms): 18 s on 4 vCPUs (AMD EPYC).", "r²SCAN+rVV10 rough relaxations of the search, up to eight in turn, in our DFT code, 15 runs (48 atoms): 45 to 1,594 s each on 4 vCPUs (AMD EPYC, Intel Xeon).", "relaxations with a learned potential, and not DFT (48 atoms): 10 s on one shared H100.", "relaxations with the learned potential PET-MAD, and not DFT (48 atoms): 100 s on 16 vCPUs (AMD EPYC).", "r²SCAN+rVV10 single point in our DFT code, 4 runs (108 atoms): 36 to 68 s each on 16 vCPUs (AMD EPYC).", "r²SCAN+rVV10 relaxation in our DFT code, 7 runs (108 atoms): 44 to 209 s each on 16 vCPUs (AMD EPYC, Intel Xeon).", "HSE06 single point in our DFT code (108 atoms): 14 s on one H200.", "HSE06 relaxation in our DFT code, 4 runs (108 atoms): 15 to 23 s each on one H100.", "HSE06 relaxation in our DFT code (108 atoms): 2,257 s on 16 vCPUs (Intel Xeon).", "HSE06 search for a lower electronic state in our DFT code (108 atoms): 131 s on one H100.", "screened hybrid single point in our DFT code (108 atoms): 24 s on one H100.", "screened hybrid single point with a search for a lower electronic state in our DFT code, 2 runs (108 atoms): 48 to 62 s each on one H100.", "rev-vdW-DF2 single point in our DFT code (108 atoms): 27 s on 16 vCPUs (AMD EPYC).", "rev-vdW-DF2 relaxation with a search for a lower electronic state in our DFT code, 3 runs (108 atoms): 46 to 152 s each on 16 vCPUs (AMD EPYC, Intel Xeon).", "HSE06 search for a lower electronic state in our DFT code, 2 runs (108 atoms): 44 to 50 s each on one H200.", "r²SCAN+rVV10 search for a lower electronic state in our DFT code, 2 runs (108 atoms): 215 to 270 s each on 16 vCPUs (AMD EPYC).", "screened hybrid single point with a search for a lower electronic state in our DFT code (108 atoms): 122 s on one H200.", "r²SCAN+rVV10 spin–orbit single point in our DFT code (108 atoms): 14 s on one H100.", "r²SCAN+rVV10 spin–orbit single point with a search for a lower electronic state in our DFT code, 2 runs (108 atoms): 23 to 36 s each on one H200.", "r²SCAN+rVV10 single point in our DFT code (243 atoms): 13 s on one H200.", "r²SCAN+rVV10 relaxation in our DFT code, 2 runs (243 atoms): 18 to 31 s each on one H200."]}